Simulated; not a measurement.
{"formula": "CaGeF", "space_group": "R-3m", "property": "band gap under pressure", "method": {"name": "r²SCAN, from cells of slightly less and more volume with the shape and atoms relaxed, at 0 K", "program": "dft", "known_error": "In our tests of r²SCAN on nine mostly stiff crystals without moments, the gap's dE/d ln V was on average 1.0 eV from the measured one and its dE/dP 7 meV per GPa, though a soft crystal's error per GPa can be many times that."}, "notes": ["The remaining notes are on the crystal's structure and ground state.", "The gap in r²SCAN is typically 20 to 30% too narrow, by our tests."], "caution": "Some of these results are doubtful; see the notes after them.", "values": {"gap_slope_with_pressure_meV_per_GPa": -1.7, "gap_slope_with_log_volume_eV": 0.11, "least_direct_gap_slope_with_log_volume_eV": -5.15, "hydrostatic_bulk_modulus_GPa": 66.8}, "structure": {"cell": {"a": 3.923, "c": 24.754}, "sites": [["Ca", "6c", 0, 0, 0.1038], ["Ge", "6c", 0, 0, 0.3546], ["F", "6c", 0, 0, 0.1978]], "relaxed_in": "r²SCAN", "starting_structure": "a calculated one from the Alexandria database"}, "ground_state": {"method": "r²SCAN", "program": "dft", "energy_above_hull_meV_per_atom": 55, "band_gap_eV": 1.53, "magnetic_order": "none"}, "notes_on_the_results": {"notes": ["With 2% less and more volume (steps of 0.02 in ln V), and the shape and atoms relaxed, the pressure changes by +1.39 and −1.28 GPa, which is a bulk modulus of 66.8 GPa. Each 1% of volume changes a by 0.30% and c by 0.40%.", "The r²SCAN gap changes by −3 meV when squeezed and by +1 meV when stretched, so dE/d ln V is 0.11 eV and dE/dP is −1.7 meV per GPa. The two sides differ, so that slope is rough.", "The least direct gap changes by +103 meV when squeezed and by −103 meV when stretched, so its dE/d ln V is −5.15 eV and its dE/dP is 77.2 meV per GPa.", "A slope of under 1 eV in the volume is within the method's error, so even its sign is unsure."]}, "run_times": {"this_property": ["r²SCAN relaxation in a fixed cell, 5 runs (6 atoms, 432 k-points): from 9 s (3 steps) to 12 s (4 steps) on 4 vCPUs, summing to 53 s.", "r²SCAN single point with band energies, 3 runs (6 atoms, 100 k-points): from 6 s (bands at 29 k-points) to 7 s (bands at 47 k-points) on 4 vCPUs (AMD EPYC), summing to 19 s.", "Together these used 4.8 vCPU-minutes."]}}